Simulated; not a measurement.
{"formula": "Li4NiRuO6", "space_group": "C2", "property": "electric field gradients and quadrupole couplings", "method": {"name": "r²SCAN+U (U = 2.4 eV on Ni)", "program": "our DFT code", "known_error": "In our tests on 74 crystals, none a known magnet or with a U, 83 quadrupole couplings lay typically 10% from the measured ones, but small ones can be far off, and in four salts with nearly degenerate d orbitals Fe's Mössbauer splittings were mostly 1.6 to 3 times too large."}, "notes": ["The gradients are for atoms at rest. Vzz is the tensor's principal value of largest size. A coupling is the size of eQVzz/h, for the isotope's tabulated quadrupole moment Q (Stone, IAEA, INDC(NDS)-0833, 2021). A site's number counts its element's sites in the structure's order.", "The gradient at Ni is less sure than the known error says. In our repeats of gradients over 0.3 × 10²¹ V/m² that passed our other checks, our DFT code's and VASP's sizes differed by over a quarter at 17 of 48 sites of Ni and 12 of 44 of Ir, against 4% of all others.", "The gradients are those of the magnetic state, whose order, uneven filling of the orbitals or slight distortion can give a site a gradient or an asymmetry that the structure's symmetry forbids. Where it makes a site's atoms differ, the largest is given. An NQR line leaves out the hyperfine field of that order, which would split it.", "The remaining notes are on the crystal's structure and ground state.", "r²SCAN+U can choose the wrong magnetic order, or give one to a crystal that really has none."], "caution": "The crystal's structure or ground state is in some doubt; see the notes after the results.", "values": {"sites": {"Li1": {"Vzz_1e21_V_per_m2": -0.025, "asymmetry": 0.3, "Vzz_axis": "at 64° to its shortest bond (to O)", "isotope": "7Li", "quadrupole_coupling_size_MHz": 0.024, "highest_NQR_line_MHz": 0.012}, "Li2": {"Vzz_1e21_V_per_m2": 0.096, "asymmetry": 0.35, "Vzz_axis": "towards a neighbouring O", "isotope": "7Li", "quadrupole_coupling_size_MHz": 0.093, "highest_NQR_line_MHz": 0.047}, "Li3": {"Vzz_1e21_V_per_m2": -0.097, "asymmetry": 0.19, "Vzz_axis": "towards a neighbouring O", "isotope": "7Li", "quadrupole_coupling_size_MHz": 0.094, "highest_NQR_line_MHz": 0.047}, "Li4": {"Vzz_1e21_V_per_m2": 0.061, "asymmetry": 0.39, "Vzz_axis": "towards a neighbouring O", "isotope": "7Li", "quadrupole_coupling_size_MHz": 0.059, "highest_NQR_line_MHz": 0.03}, "Ni": {"Vzz_1e21_V_per_m2": -6.11, "asymmetry": 0.05, "isotope": "61Ni", "quadrupole_coupling_size_MHz": 23.9, "highest_NQR_line_MHz": 12.0}, "Ru": {"Vzz_1e21_V_per_m2": 3.32, "asymmetry": 0.52, "isotope": "101Ru", "quadrupole_coupling_size_MHz": 36.9, "highest_NQR_line_MHz": 10.6}, "O1": {"Vzz_1e21_V_per_m2": -6.72, "asymmetry": 0.53, "isotope": "17O", "quadrupole_coupling_size_MHz": 4.16, "highest_NQR_line_MHz": 1.19}, "O2": {"Vzz_1e21_V_per_m2": -7.93, "asymmetry": 0.57, "isotope": "17O", "quadrupole_coupling_size_MHz": 4.91, "highest_NQR_line_MHz": 1.4}, "O3": {"Vzz_1e21_V_per_m2": 4.93, "asymmetry": 0.78, "isotope": "17O", "quadrupole_coupling_size_MHz": 3.05, "highest_NQR_line_MHz": 0.836}}}, "structure": {"cell": {"a": 5.074, "b": 8.605, "c": 5.082, "beta": 110.71}, "sites": [["Li", "2a", 0, 0, 0], ["Li", "2a", 0, 0.3244, 0], ["Li", "2a", 0, 0.6466, 0], ["Li", "2b", 0, 0.1599, 0.5], ["Ni", "2b", 0, 0.4947, 0.5], ["Ru", "2b", 0, 0.8309, 0.5], ["O", "4c", 0.2219, 0.6589, 0.7314], ["O", "4c", 0.2495, 0.8374, 0.2816], ["O", "4c", 0.2419, 0.9841, 0.7426]], "relaxed_in": "r²SCAN+U (U = 2.4 eV on Ni)", "starting_structure": "a calculated one from the Open Quantum Materials Database"}, "ground_state": {"method": "r²SCAN+U", "program": "our DFT code", "energy_above_hull_meV_per_atom": 1, "magnetic_order": "antiferromagnetic"}, "notes_on_the_results": {"notes": ["The remaining notes are on the crystal's structure and ground state.", "The electrons with a U may settle in several states, and this is the lowest that a search found in this cell.", "The crystal has moments on Ru, which has no U, and in our tests on such compounds the gap in r²SCAN+U was typically a third of HSE06's.", "The ground state leaves out spin–orbit coupling, which is strong on Ru, and can change or remove the moments, and with them the order and any gap."]}, "run_times": {"this_property": ["Our DFT code, r²SCAN+U single point with electric field gradients (24 atoms, 196 k-points, spin-polarised): 37 s on 16 vCPUs (Intel Xeon)."]}}